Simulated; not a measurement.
{"formula": "CoPdGe2", "space_group": "Pmc2_1", "property": "relaxed structure and formation energy", "method": {"name": "r²SCAN", "program": "dft", "known_error": "On magnetic metals in our tests, it missed measured formation enthalpies by 0.08 eV per atom and volumes by 2% on average. Its competing phases and elements may have used any of our builds. Put on one zero, their energies agreed within 0.13 meV per atom in nine of ten, but about one magnetic run in fifty ended in another state."}, "notes": ["A learned potential took the relaxation's first steps, and DFT finished it. No distortion of lower symmetry was looked for, except any that an order of spins or orbitals brings, so the crystal may be unstable against one.", "The hull is built from a list of measured and predicted phases of these elements, in the same method. Most of those were relaxed by a learned potential and then loosely by DFT, which in a few left the potential's cell as it was.", "In our tests the cohesive energies of 22 transition metals missed by 0.4 eV per atom on average, and a compound carries its elements' errors in proportion.", "The states at the Fermi level are averaged over about 0.1 eV.", "A label such as Ge1 counts that element's sites, in the structure's order.", "Our list of phases has no other structure of this formula, so none was compared.", "r²SCAN puts the magnetic metals Cr, Fe and Co too low in energy beside many of their compounds, so one that has been made can seem unstable, most of all where that element is among its competing phases. In our tests, the formation energies of CoSb, Co₂P, Zr₂Co, HfCo₂, FeGe, FeSi and Cr₃Si lay about 0.1 to 0.2 eV per atom above measured ones, but those of Pt's alloys with Cr or Fe (CrPt₃, FePt, FePt₃ and Fe₃Pt) lay about as far below."], "caution": "Some of these results are doubtful; see the notes after them.", "values": {"formation_energy_eV_per_atom": -0.251, "energy_above_hull_meV_per_atom": 10, "cohesive_energy_eV_per_atom": 4.4, "band_gap_eV": 0.0, "states_at_fermi_level_per_eV_per_atom": 0.15, "unenhanced_sommerfeld_coefficient_mJ_per_K2_per_mol_of_atoms": 0.35, "density_g_per_cm3": 8.88, "volume_Å3_per_atom": 14.52, "magnetic_order": "antiferromagnetic", "kind_of_order_is_decided_in_this_method": true, "net_moment_μB_per_formula_unit": 0.0, "dimensions_of_bonding": 3, "is_polar": true, "nearest_neighbours_Å": {"Co–Ge": 2.36, "Pd–Ge": 2.45}, "neighbours": {"Co": "6 Ge (3 at 2.36, 1 at 2.39 and 2 at 2.47 Å), 2 Co at 2.78 Å and 2 Pd at 2.97 Å", "Pd": "6 Ge at 2.45 to 2.78 Å, 2 Pd at 2.82 Å and 2 Co at 2.97 Å", "Ge1": "2 Co at 2.36 and 2.39 Å and 4 Pd (2 at 2.55 and 2 at 2.56 Å)", "Ge2": "4 Co (2 at 2.36 and 2 at 2.47 Å) and 2 Pd at 2.45 and 2.78 Å"}, "shortest_distances_of_other_pairs_Å": {"Ge–Ge": 2.87}, "lowest_mixture_of_other_formulas": [{"formula": "CoGe", "space_group": "Pnma", "share_of_atoms": 0.5, "formation_energy_eV_per_atom": -0.104, "structure_is_by_analogy": true}, {"formula": "PdGe", "space_group": "Pnma", "share_of_atoms": 0.5, "formation_energy_eV_per_atom": -0.418, "structure_is_from": "the Materials Project"}], "energy_above_that_mixture_meV_per_atom": 10}, "structure": {"cell": {"a": 3.47, "b": 6.158, "c": 5.435}, "sites": [["Co", "2a", 0, 0.0458, 0], ["Pd", "2b", 0.5, 0.4374, 0.0036], ["Ge", "2a", 0, 0.3075, 0.3179], ["Ge", "2b", 0.5, 0.1456, 0.6974]], "relaxed_in": "r²SCAN", "before_relaxation": {"source": "a calculated one, made by putting other elements into a structure from the Materials Project or the Crystallography Open Database and relaxing it with the learned potential PET-OMat", "space_group": "Pmc2_1", "cell": {"a": 3.459, "b": 6.247, "c": 5.502}, "sites": [["Co", "2a", 0, 0.0494, 0], ["Pd", "2b", 0.5, 0.4389, 0.004], ["Ge", "2a", 0, 0.3047, 0.3201], ["Ge", "2b", 0.5, 0.1454, 0.7002]]}}, "notes_on_the_results": {"notes": ["The formation energy is relative to ferromagnetic fcc Co (lower in r²SCAN than its usual form), fcc Pd (ferromagnetic in r²SCAN, unlike the real metal; the moments lower that metal by about 10 meV per Pd atom) and diamond Ge.", "DFT often gives a metal weak moments that the real one lacks, so this one's may not be real.", "It has no gap, as the valence and conduction bands overlap, by at least 0.63 eV."]}, "run_times": {"relaxation_and_ground_state": ["r²SCAN single point (8 atoms, 90 k-points, spin-polarised): 23 s on 4 vCPUs (AMD EPYC).", "r²SCAN relaxation, 2 runs (spin-polarised, 7 steps): 23 s (8 atoms, 320 k-points) and 68 s (16 atoms, 160 k-points) on 16 vCPUs (AMD EPYC).", "r²SCAN single point, 5 runs (8 atoms, light settings): from 19 s (400 k-points) to 39 s (432 k-points, spin-polarised) on 4 vCPUs (AMD EPYC), summing to 2.6 min.", "r²SCAN single point, 14 runs (spin-polarised): from 14 s (8 atoms, 756 k-points) to 47 s (16 atoms, 6×6×6 k-mesh, light settings) on 16 vCPUs (AMD EPYC), summing to 7.0 min.", "r²SCAN single point with band energies, 3 runs (16 atoms, 420 k-points, spin-polarised): from 41 s (bands at 17 k-points) to 1.8 min (bands at 180 k-points) on 16 vCPUs (AMD EPYC), summing to 3.4 min.", "Together these used 3.4 vCPU-hours."]}}